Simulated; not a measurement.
{"formula": "Ir4PtIn5", "space_group": "P4/mmm", "property": "Mössbauer parameters", "of": {"nucleus": "193Ir"}, "method": {"name": "r²SCAN", "program": "dft", "known_error": "These runs use's own PAW data, which differ from the ground state's."}, "notes": ["Spin–orbit coupling is left out, which can move the gradients at and beside Pt, Ir and In. In our tests it moved some heavy elements' by next to nothing, and Bi's in Bi₂Se₃ by over half."], "structure": {"cell": {"a": 3.061, "c": 18.072}, "sites": [["Pt", "1a", 0, 0, 0], ["Ir", "2g", 0, 0, 0.2026], ["Ir", "2g", 0, 0, 0.4011], ["In", "1d", 0.5, 0.5, 0.5], ["In", "2h", 0.5, 0.5, 0.1055], ["In", "2h", 0.5, 0.5, 0.3027]], "relaxed_in": "r²SCAN", "starting_structure": "a guess, made by putting other elements into a known structure and scaling its cell"}, "values": {"sites": {"Ir1": {"isomer_shift_mm_per_s": -1.29, "quadrupole_splitting_mm_per_s": 2.03, "Vzz_1e21_V_per_m2": 13.2, "asymmetry": 0, "Vzz_axis": "along c"}, "Ir2": {"isomer_shift_mm_per_s": -1.35, "quadrupole_splitting_mm_per_s": 2.2, "Vzz_1e21_V_per_m2": 14.2, "asymmetry": 0, "Vzz_axis": "along c"}}, "mean_isomer_shift_mm_per_s": -1.32}, "ground_state": {"method": "r²SCAN", "program": "dft", "energy_above_hull_meV_per_atom": 88, "magnetic_order": "none"}, "notes_on_the_results": {"notes": ["The parameters are for atoms at rest. Velocities are for the γ ray of 73 keV. The splitting has the sign of eQVzz, for the ground level's tabulated quadrupole moment Q of +751 mb (Stone, IAEA, INDC(NDS)-0833, 2021). A site's number counts its element's sites in the structure's order.", "By Löwdin's projections in the DFT code, Ir1's d orbitals hold 8.24 electrons, and dxy + dx²−y² − (dxz + dyz)/2 − dz² is −0.10, with z along the axis of Vzz; Ir2's d orbitals hold 8.25 electrons, and dxy + dx²−y² − (dxz + dyz)/2 − dz² is −0.08, with z along the axis of Vzz. These counts move charge from anions to cations, so they compare only between sites with like neighbours, and to about 0.03 electron. A positive imbalance makes Vzz more positive, but uneven p orbitals, which aren't counted, often outweigh it.", "The isomer shift is against Ir metal, from the density at the nucleus by a straight line that is fitted to the measured shifts of 7 sites. So few sites make the known error itself unsure, and five of them are complex ions, which we calculated in salts of our own choice."]}, "run_times": {"this_property": ["r²SCAN single point with electric field gradients (10 atoms, 2,352 k-points): 2.1 min on 4 vCPUs (Intel Xeon).", "r²SCAN single point with electric field gradients on a coarser k-mesh as a check (10 atoms, 1,156 k-points): 64 s on 4 vCPUs (Intel Xeon).", "r²SCAN single point (10 atoms, 512 k-points): 25 s on 4 vCPUs (AMD EPYC).", "Together these used 15 vCPU-minutes."]}}